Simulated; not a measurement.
{"series": "Mo(CH2CHCH2)Cp(CO)2* + O* → Mo(cyclo[CCHCHCHCH])(CH2CHCH2)(CO)2* + OH* (Cp is cyclopentadienyl, C5H5) on Mo(110)", "what_changes": "the layer that covers the face", "about": "These values are gathered from the members' own records, and the series may have further members that aren't given here. A pair of members is compared in the methods that have both. The methods disagree on it if two put it in opposite orders, each by more than any stated margin, and it's otherwise too close to tell if one is within that margin. Signs are counted likewise. A percentage is null where the mean size is within the margin. Agreement between methods doesn't show that they're right.", "quantities": [{"quantity": "the top above the reactants, in eV", "methods_and_checks": ["Plane-wave PAW DFT. rev-vdW-DF2 made the structures and vibrations, from starts that learned potentials proposed, and r²SCAN+rVV10, optB88-vdW and RPBE are single points on those structures. optB88-vdW is close kin to rev-vdW-DF2, so their agreement shows little. RPBE has no dispersion, so it binds large fragments too weakly, to the slab and to each other. A star marks what is adsorbed. Energies are electronic, with no zero-point energy unless they say so. PET-MAD ran with D3 dispersion. A covered cell keeps its whole layer, and no barrier to getting through that is counted. Against 15 barriers of small molecules on Ru, Rh, Ir and NiAl, derived from measurements (three are those of functionals that match molecular beams, one of them RPBE), the mean absolute error was 0.41 eV (46% of the mean size) in rev-vdW-DF2, 0.50 (55%) in r²SCAN+rVV10, 0.35 (39%) in optB88-vdW and 0.16 (18%) in RPBE. On average rev-vdW-DF2 put the 7 from the gas 0.56 eV (77%) too low, the 5 splittings on the surface 0.29 eV (31%) too low and the 3 recombinations 0.28 eV (22%) too high. In rev-vdW-DF2, 29 differences between them of over 0.2 eV (0.87 on average) were 58% off, and 86% had the right sign. So rev-vdW-DF2 missed our pass mark (0.2 eV and 25%, with differences under 50% off and 85% right in sign). RPBE met it. Trends between faces are barely tested. No measured case had a halogen, a precursor or a large ligand, or was on Mo or a silicide. That check is of clean faces. Among spectators only two values were checked, water's binding among O on Ru and CO's barrier to burning among O on Rh (with 0.44 of a layer, against the measured 0.5), and the mean absolute error was 0.18 eV (20% of the mean size) in rev-vdW-DF2, 0.33 (37%) in r²SCAN+rVV10, 0.18 (21%) in optB88-vdW and 0.27 (30%) in RPBE. These are too few for a pass."], "members": [{"member": "none", "rev-vdW-DF2": 1.62, "r²SCAN+rVV10": 1.75, "optB88-vdW": 1.7, "RPBE": 1.94}, {"member": "O*, 8 in the cell, or 4.6 a nm²", "note": "Its own record lists doubts.", "rev-vdW-DF2": 2.13, "r²SCAN+rVV10": 2.23, "optB88-vdW": 2.31, "RPBE": 2.62}, {"member": "O*, 16 in the cell, or 9.1 a nm²", "note": "Its own record lists doubts.", "rev-vdW-DF2": 1.83, "r²SCAN+rVV10": 1.88, "optB88-vdW": 1.91, "RPBE": 2.34}], "agreement": {"margin": 0.05, "all methods but RPBE": {"on_each_member's_sign": {"agree": 3, "disagree": 0}, "on_each_pair's_order": {"agree": 3, "disagree": 0}}, "all methods": {"on_each_member's_sign": {"agree": 3, "disagree": 0}, "on_each_pair's_order": {"agree": 3, "disagree": 0}}, "r²SCAN+rVV10 against rev-vdW-DF2": {"on_each_member's_sign": {"agree": 3, "disagree": 0}, "on_each_pair's_order": {"agree": 3, "disagree": 0}, "mean_difference": 0.0933, "mean_absolute_difference_as_percent_of_the_mean_size": 5.0, "mean_absolute_difference_in_changes_between_members_as_percent_of_their_mean_size": 15.7}, "optB88-vdW against rev-vdW-DF2": {"on_each_member's_sign": {"agree": 3, "disagree": 0}, "on_each_pair's_order": {"agree": 3, "disagree": 0}, "mean_difference": 0.113, "mean_absolute_difference_as_percent_of_the_mean_size": 6.1, "mean_absolute_difference_in_changes_between_members_as_percent_of_their_mean_size": 19.6}, "RPBE against rev-vdW-DF2": {"on_each_member's_sign": {"agree": 3, "disagree": 0}, "on_each_pair's_order": {"agree": 3, "disagree": 0}, "mean_difference": 0.44, "mean_absolute_difference_as_percent_of_the_mean_size": 23.7, "mean_absolute_difference_in_changes_between_members_as_percent_of_their_mean_size": 37.3}}}]}